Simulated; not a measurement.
{"formula": "In2AlCrSe6", "space_group": "C2/c", "property": "electric field gradients and quadrupole couplings", "method": {"name": "r²SCAN", "program": "dft", "known_error": "In our tests on 74 crystals, none a known magnet or with a U, 83 quadrupole couplings lay typically 10% from the measured ones, but small ones can be far off, and in four salts with nearly degenerate d orbitals Fe's Mössbauer splittings were mostly 1.6 to 3 times too large."}, "notes": ["The gradients are for atoms at rest. Vzz is the tensor's principal value of largest size. A coupling is the size of eQVzz/h, for the isotope's tabulated quadrupole moment Q (Stone, IAEA, INDC(NDS)-0833, 2021). A site's number counts its element's sites in the structure's order.", "Spin–orbit coupling is left out, which can move the gradients at and beside In. In our tests it moved some heavy elements' by next to nothing, and Bi's in Bi₂Se₃ by over half.", "The gradients are those of the magnetic state, whose order, uneven filling of the orbitals or slight distortion can give a site a gradient or an asymmetry that the structure's symmetry forbids. Where it makes a site's atoms differ, the largest is given. An NQR line leaves out the hyperfine field of that order, which would split it.", "The remaining notes are on the crystal's structure and ground state.", "r²SCAN can choose the wrong magnetic order, or give one to a crystal that really has none."], "caution": "Some of these results are doubtful; see the notes after them.", "values": {"sites": {"In": {"Vzz_1e21_V_per_m2": 7.65, "asymmetry": 0.85, "isotope": "115In", "quadrupole_coupling_size_MHz": 143, "highest_NQR_line_MHz": 22.4}, "Al": {"Vzz_1e21_V_per_m2": -1.28, "asymmetry": 0.04, "Vzz_axis": "towards a neighbouring Se", "isotope": "27Al", "quadrupole_coupling_size_MHz": 4.55, "highest_NQR_line_MHz": 1.36}, "Cr": {"Vzz_1e21_V_per_m2": 1.39, "asymmetry": 0.28, "isotope": "53Cr", "quadrupole_coupling_size_MHz": 5.06, "highest_NQR_line_MHz": 2.56}, "Se1": {"Vzz_1e21_V_per_m2": 11.3, "asymmetry": 0.27}, "Se2": {"Vzz_1e21_V_per_m2": -22.1, "asymmetry": 0.98}, "Se3": {"Vzz_1e21_V_per_m2": -31.6, "asymmetry": 0.13}}}, "structure": {"cell": {"a": 12.681, "b": 11.6, "c": 6.72, "beta": 99.46}, "sites": [["In", "8f", 0.179, 0.0975, 0.2906], ["Al", "4e", 0, 0.7494, 0.25], ["Cr", "4e", 0, 0.4159, 0.25], ["Se", "8f", 0.1055, 0.4165, 0.614], ["Se", "8f", 0.1176, 0.2788, 0.0874], ["Se", "8f", 0.1302, 0.1046, 0.6455]], "relaxed_in": "r²SCAN", "starting_structure": "a calculated one from the Alexandria database"}, "ground_state": {"method": "r²SCAN", "program": "dft", "energy_above_hull_meV_per_atom": 78, "magnetic_order": "antiferromagnetic"}, "notes_on_the_results": {"notes": ["By Löwdin's projections, Al's p orbital along the axis of Vzz holds 0.61 electrons, and the two across it 0.58 each on average. These counts move charge from anions to cations, so they compare only between sites with like neighbours, and to about 0.03 electron. In our tests an imbalance of under 0.2 electron followed the gradient poorly.", "Where the asymmetry is near 1, Vzz's sign and axis say little.", "The remaining notes are on the crystal's structure and ground state.", "Without a U, the gap in r²SCAN of a compound with moments on an open d shell can be several times too narrow."]}, "run_times": {"this_property": ["r²SCAN single point with electric field gradients (40 atoms, 48 k-points, spin-polarised): 1.7 min on 16 vCPUs (AMD EPYC).", "r²SCAN single point (40 atoms, 48 k-points, spin-polarised): 2.4 min on 16 vCPUs (AMD EPYC).", "Together these used 66 vCPU-minutes."]}}